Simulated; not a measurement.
{"formula": "Ca2GeO4", "space_group": "I4/mmm", "property": "band gap", "method": {"name": "HSE06, without phonons or spin–orbit coupling, but for the values that name the coupling", "program": "dft"}, "notes": ["Coordinates of k are in the reciprocal axes of the conventional cell.", "The remaining notes are on the crystal's structure and ground state.", "A real form can lie above another if it is made at high pressure or temperature. DFT can also misrank two forms, as r²SCAN puts rutile above anatase, and hcp Co above bcc."], "structure": {"cell": {"a": 3.73, "c": 11.706}, "sites": [["Ca", "4e", 0, 0, 0.3543], ["Ge", "2a", 0, 0, 0], ["O", "4c", 0, 0.5, 0], ["O", "4e", 0, 0, 0.1614]], "relaxed_in": "r²SCAN", "starting_structure": "a calculated one from the Materials Project"}, "values": {"band_gap_eV": 5.09, "gap_type": "indirect", "valence_top_at": "zone-boundary point k = (0.5, 0.5, 0)", "conduction_bottom_at": "Γ", "least_direct_gap_eV": 5.61, "least_direct_gap_at": "Γ", "band_gap_with_spin_orbit_eV": 5.09}, "ground_state": {"method": "r²SCAN", "program": "dft", "energy_above_hull_meV_per_atom": 99, "band_gap_eV": 4.03, "magnetic_order": "none"}, "notes_on_the_results": {"notes": ["Spin–orbit coupling doesn't change the gap in r²SCAN on this structure, and so is taken not to change HSE06's.", "The remaining notes are on the crystal's structure and ground state.", "The crystal lies 99 meV per atom above another structure of this formula, a measured one (COD 2104154) in space group Pnma."], "on_the_method": {"known_error": "In our tests on crystals other than halides to which it gave 4 to 6 eV, HSE06 missed 14 measured band gaps by 0.4 eV on average, nearly always too narrow, and 28 edges of absorption by as much, either way."}}, "run_times": {"this_property": ["HSE06 single point with band energies (7 atoms, 75 k-points, bands at 3 k-points): 29 s on 16 vCPUs (AMD EPYC).", "r²SCAN+SOC single point with band energies (7 atoms, 100 k-points, with a search for the band edges): 14 s on 16 vCPUs (AMD EPYC).", "Together these used 11 vCPU-minutes.", "Of these, the runs added for a study of the band edges with spin–orbit coupling used 3.7 vCPU-minutes."]}}